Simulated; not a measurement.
{"formula": "KLiMn2Si4O12", "space_group": "C2/m", "property": "relaxed structure and formation energy", "method": {"name": "r²SCAN+U (U = 1.7 eV on Mn)", "program": "dft", "known_error": "On oxides and halides with a U in our tests, it missed measured formation enthalpies by 0.03 eV per atom and volumes by 1% on average. Its competing phases and elements may have used one too. Put on one zero, their energies agreed within 0.13 meV per atom in nine of ten, but about one magnetic run in fifty ended in another state."}, "notes": ["A learned potential took the relaxation's first steps, and DFT finished it. No distortion of lower symmetry was looked for, except any that an order of spins or orbitals brings, so the crystal may be unstable against one.", "The hull is built from a list of measured and predicted phases of these elements, in the same method. Most of those were relaxed by a learned potential and then loosely by DFT, which in a few left the potential's cell as it was.", "The energies of the metals with a U, and of O₂, F₂ and Cl₂, each have a shift that is fitted to measured formation enthalpies.", "A label such as O1 counts that element's sites, in the structure's order.", "Our list of phases has no other structure of this formula, so none was compared.", "In our tests on oxides, the gap in r²SCAN with a U missed measured ones by 0.5 eV on average, and was about as often too wide as too narrow.", "r²SCAN+U can choose the wrong magnetic order, or give one to a crystal that really has none."], "caution": "Some of these results are doubtful; see the notes after them.", "values": {"formation_energy_eV_per_atom": -2.762, "energy_above_hull_meV_per_atom": 0, "band_gap_eV": 2.72, "gap_is_direct": false, "least_direct_gap_eV": 2.76, "density_g_per_cm3": 3.24, "volume_Å3_per_atom": 11.81, "magnetic_order": "antiferromagnetic", "kind_of_order_is_decided_in_this_method": true, "net_moment_μB_per_formula_unit": 0.0, "dimensions_of_bonding": 3, "is_polar": false, "nearest_neighbours_Å": {"Si–O": 1.59, "Mn–O": 1.86, "Li–O": 2.09, "K–O": 3.04}, "neighbours": {"K": "12 O at 3.04 to 3.15 Å", "Li": "6 O (4 at 2.09 and 2 at 2.18 Å) [LiO₆ octahedron, angles 80 to 100°]", "Mn": "6 O (2 at 1.86, 2 at 2.02 and 2 at 2.25 Å) [MnO₆ octahedron, uneven bonds, angles 84 to 97°]", "Si": "4 O (1 at 1.59, 1 at 1.63 and 2 at 1.64 Å) [SiO₄ tetrahedron, angles 105 to 114°]", "O1": "2 Mn at 1.86 Å (95° apart) and 1 Li at 2.18 Å", "O2 and O4": "2 Si at 1.63 to 1.64 Å (132 to 138° apart) and 2 K at 3.04 to 3.15 Å", "O3": "1 Si at 1.59 Å, 2 Mn at 2.02 and 2.25 Å and 1 Li at 2.09 Å"}, "shortest_distances_of_other_pairs_Å": {"Mn–Mn": 2.73, "Li–Mn": 2.98, "Si–Si": 3.01, "Li–Si": 3.2, "Mn–Si": 3.23, "K–Si": 3.71}, "lowest_mixture_of_other_formulas": [{"formula": "K2MnSi6O15", "space_group": "Cc", "share_of_atoms": 0.3, "formation_energy_eV_per_atom": -2.867, "structure_is_by_analogy": true}, {"formula": "Mn7SiO12", "space_group": "I4_1/acd", "share_of_atoms": 0.25, "formation_energy_eV_per_atom": -2.225}, {"formula": "KLiSi2O5", "space_group": "P2_1", "share_of_atoms": 0.225, "formation_energy_eV_per_atom": -2.886, "structure_is_from": "the Materials Project"}, {"formula": "SiO2", "space_group": "P3_221", "share_of_atoms": 0.113, "formation_energy_eV_per_atom": -3.12, "structure_is_from": "the Materials Project"}, {"formula": "Li2Si2O5", "space_group": "Ccc2", "share_of_atoms": 0.113, "formation_energy_eV_per_atom": -2.916, "structure_is_from": "the Materials Project"}], "energy_above_that_mixture_meV_per_atom": -17}, "measured": ["Measured at an unlisted temperature: a = 5.289 Å, b = 8.914 Å, c = 10.062 Å and β = 98.22° (Tyrna and Guggenheim, American Mineralogist 76, 266, 1991; COD 9001318). The relaxed volume is 0.6% larger. In the measured cell, the relaxed fractional coordinates put every atom within 0.02 Å of its measured place.", "Measured: density 3.26 g/cm³ (norrishite, printed as specific gravity).", "Measured: density 3.25 g/cm³ (norrishite 1M, single crystal, measured specific gravity).", "Measured: density 3.21 g/cm³ (norrishite 1M, single crystal, calculated from X-ray cell).", "Measured: volume 11.74 Å³/atom (diffraction)."], "structure": {"cell": {"a": 5.296, "b": 8.93, "c": 10.081, "beta": 97.83}, "sites": [["K", "2a", 0, 0, 0], ["Li", "2d", 0, 0.5, 0.5], ["Mn", "4h", 0, 0.1528, 0.5], ["Si", "8j", 0.0621, 0.3296, 0.2268], ["O", "4i", 0.1098, 0, 0.3969], ["O", "4i", 0.4528, 0, 0.8318], ["O", "8j", 0.106, 0.3212, 0.386], ["O", "8j", 0.2043, 0.2495, 0.8395]], "relaxed_in": "r²SCAN+U (U = 1.7 eV on Mn)", "before_relaxation": {"source": "a measured one from the Crystallography Open Database", "space_group": "C2/m", "cell": {"a": 5.289, "b": 8.914, "c": 10.062, "beta": 98.22}, "sites": [["K", "2a", 0, 0, 0], ["Li", "2d", 0, 0.5, 0.5], ["Mn", "4h", 0, 0.1528, 0.5], ["Si", "8j", 0.0629, 0.3293, 0.227], ["O", "4i", 0.109, 0, 0.396], ["O", "4i", 0.455, 0, 0.833], ["O", "8j", 0.108, 0.3213, 0.3853], ["O", "8j", 0.203, 0.2486, 0.8385]]}}, "notes_on_the_results": {"notes": ["Through its 6 O, Li shares edges with 6 Mn, and corners with 4 Si. Through its 6 O, Mn shares edges with 3 Li and 3 Mn, and corners with 4 Si. Through its 4 O, Si shares corners with 1 Li, 2 Mn and 3 Si (Si–O–Si 132 to 138°). That count leaves out K.", "The formation energy is relative to bcc K, bcc Li, Mn's fitted energy, diamond Si and O₂'s fitted energy.", "The relaxed crystal is itself among the listed phases, one from the Materials Project, and the Materials Project or the COD lists a sample in its space group.", "Occupations of the d shells' natural orbitals, out of 1 for each spin, with U = 1.7 eV on Mn: Mn, majority 1.00 × 2, 0.99, 0.98, 0.47 and minority 0.25, 0.13, 0.10, 0.08 × 2.", "The electrons with a U may settle in several states, and this is the lowest that a search found in this cell.", "The band gap is indirect, from the zone-boundary point k = (0, 0, 0.5) to a point near k = (0.03, 0.59, −0.49). The least direct gap lies at the zone-boundary point k = (0.5, 0.5, −0.5). Here k is in the reciprocal axes of the conventional cell."]}, "run_times": {"relaxation_and_ground_state": ["r²SCAN+U single point, 9 runs (20 atoms, spin-polarised): from 10 s (42 k-points, light settings) to 26 s (45 k-points, light settings) on 4 vCPUs (AMD EPYC), summing to 2.6 min.", "r²SCAN+U single point, 15 runs (spin-polarised): from 6 s (40 atoms, 21 k-points, light settings) to 25 s (20 atoms, 192 k-points) on 16 vCPUs (AMD EPYC), summing to 3.2 min.", "r²SCAN+U search for the lowest filling of the orbitals, 2 runs (20 atoms, 12 k-points, spin-polarised, light settings): 17 to 18 s each on 4 vCPUs (AMD EPYC).", "r²SCAN+U relaxation, 3 runs (spin-polarised): from 16 s (20 atoms, 45 k-points, 6 steps) to 26 s (40 atoms, 24 k-points, 7 steps) on 16 vCPUs (AMD EPYC), summing to 63 s.", "r²SCAN+U single point with band energies, 3 runs (20 atoms, 192 k-points, spin-polarised): from 30 s (bands at 15 k-points) to 41 s (bands at 95 k-points) on 16 vCPUs (AMD EPYC), summing to 1.8 min.", "Together these used 1.8 vCPU-hours."]}}